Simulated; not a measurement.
{"property": "XPS core-level shifts at a defect", "host": "Hf₀.₅Zr₀.₅O₂ in hafnia's polar orthorhombic form, with Hf and Zr in alternate (001) planes", "formula": "HfZrO4", "space_group": "Pc", "defect": "Y on a site of Hf next to an interstitial H", "symbol": "Y_Hf–H_i(0)", "charge": 0, "series": ["Core-level shifts of Y in Hf₀.₅Zr₀.₅O₂ in hafnia's polar orthorhombic form, with Hf and Zr in alternate (001) planes", "Core-level shifts of the host's atoms around a guest on a site of Hf next to an interstitial H in Hf₀.₅Zr₀.₅O₂ in hafnia's polar orthorhombic form, with Hf and Zr in alternate (001) planes"], "method": "Every value is calculated by DFT, and not measured, in the plane-wave PAW program VASP 6.6.1. The cell has 144 sites, on a lattice from r²SCAN in our DFT code, with one mean-value k-point, a cutoff of 410 eV and the PAW files H, Hf_sv_GW, O, Y_sv and Zr_sv. The start is the lowest state of this charge in an earlier search of many sites, shapes and spins, in r²SCAN and HSE06. Its relaxation is in the meta-GGA r²SCAN, as a closed shell. That state's bonds, charges and core levels are used to choose at most three atoms, within 5.5 Å of the defect. On that structure, r²SCAN, the screened hybrid HSE06 and the GGA PBEsol give each one's binding energy as the difference of two total energies (ΔSCF), without and with a whole core hole. Its electron leaves the cell, the valence electrons relax, and the atoms and the other core electrons are held. The hole has no spin, and there is no spin–orbit coupling. Such an energy holds a constant of the PAW file, so only its shift is given, from a reference in the same supercell. Our own code aligns each cell with the perfect one by its far atoms' core levels, and takes out the potential of a charged defect's images, as Kumagai and Oba's point charges (Phys. Rev. B 89, 195205) in the crystal's calculated static permittivity. Bader charges are from critic2, with the smooth valence density summed in the whole density's basins, so they can differ from all-electron ones. The warm-ups start from neutral atoms' density, which in a charged cell draws a harmless warning from VASP's mixer (BRMIX).", "definitions": "A positive shift is to a higher binding energy. It's that between two peaks of one sample, with one Fermi level, in the limit of few defects. A defect that moves the Fermi level also moves all the peaks together, which isn't counted. A charged defect's own potential is counted, with no screening by free carriers or by a nearby defect of the other sign. The initial-state part is from the Kohn–Sham core level in the ground state, and the screening part is the rest, which is negative where the electrons screen the hole better than at the reference. The final state is the one that an SCF with a closed shell reached, and there are no satellites, widths or intensities. Few atoms lie beside a dilute defect, so a shift doesn't show that its peak could be seen. A small v is a vacancy.", "lab_check": "This method missed its lab check, whose mark was a mean miss of 25%. On 36 shifts of a host's atom with one or two known bonds changed, r²SCAN's mean miss was 0.63 eV, or 56% of the measured shifts' mean size (59% in HSE06 and 52% in PBEsol). Of the 34 that were measured at 0.3 eV or more, it gave 33 the right sign and 1 almost no shift, but it gave the smaller shift of Si–H in silicon the wrong sign. All are lines of O, C, Si, Ge or As, so no metal's line was checked, and none was measured at a lone defect in a bulk crystal. They are of the same bond at a surface, at an interface or in a film, where its strain, screening and charge differ. Our shift was too large in 13 of the 14 where our defect was charged (mostly O–H), and too small in 15 of the 22 where it was neutral. On 6 shifts between two forms of a guest, mostly in heavily doped or implanted samples, r²SCAN's mean miss was 2.55 eV (89%), with every sign right. Most of that miss is from two shifts in SiO₂ between forms of opposite charge, which it made about 2.5 times too large.", "known_error": "In our tests in r²SCAN, a cell about twice as large moved 35 shifts at 16 charged defects by a mean 0.02 eV (1.5% of their mean size) and at most 0.08, and 12 shifts at 6 neutral ones by a mean 0.04 eV (6%) and at most 0.15, at a deep defect in silicon. A cutoff of 600 eV with harder PAW files for the light elements moved 20 shifts by a mean 0.01 eV (0.7%). Like atoms' core levels in the perfect cells differ by up to 0.04 eV, and mostly by under 0.01, so a shift of under 0.1 eV means little. Searching 61 defects again, with three times the random moves, found a lower state at 7 of their 183 stable charges (4%).", "notes": ["H has no core level."], "lines": [{"line": "Y 3d", "atom": "Y1", "which": "the defect's own Y", "neighbours_in_r²SCAN": "7 O at 2.15 to 2.34 Å", "Bader_charge_in_r²SCAN_e": 2.24, "against": "the line of Y_Hf(-1) in the same crystal", "shift_eV": {"r²SCAN": 0.25, "HSE06": 0.27, "PBEsol": 0.24}, "agreement_between_methods": "The three methods agree on the sign. They span 0.03 eV, or 12% of their mean size.", "parts_in_r²SCAN_eV": {"initial_state": 0.24, "screening": 0.01}, "alignment_and_images_included_in_r²SCAN_eV": 0.15, "reference_sites_in_r²SCAN": [{"neighbours": "7 O at 2.16 to 2.35 Å", "Bader_charge_e": 2.24}]}, {"line": "O 1s", "atom": "O3", "which": "an O that is bonded to H, and is on or near a site of its own, 1.0 Å from the nearest part of the defect", "neighbours_in_r²SCAN": "1 H at 0.98 Å, 1 Hf at 2.13 Å, 1 Zr at 2.31 Å and 1 Y at 2.34 Å", "Bader_charge_in_r²SCAN_e": -1.36, "against": "the line of O on the same kind of site in the perfect crystal", "shift_eV": {"r²SCAN": 2.28, "HSE06": 2.31, "PBEsol": 2.09}, "shift_from_the_mean_line_of_all_its_sites_eV": {"r²SCAN": 2.06, "HSE06": 2.07, "PBEsol": 1.86}, "agreement_between_methods": "The three methods agree on the sign. They span 0.22 eV, or 10% of their mean size.", "parts_in_r²SCAN_eV": {"initial_state": 1.51, "screening": 0.77}, "alignment_and_images_included_in_r²SCAN_eV": -0.03, "reference_sites_in_r²SCAN": [{"share": 0.25, "neighbours": "2 Hf at 2.12 to 2.24 Å and 2 Zr at 2.15 to 2.26 Å", "Bader_charge_e": -1.34, "shift_from_the_mean_eV": 0.21}, {"share": 0.25, "neighbours": "2 Hf at 2.13 to 2.25 Å and 2 Zr at 2.13 to 2.26 Å", "Bader_charge_e": -1.34, "shift_from_the_mean_eV": 0.23}, {"is_this_atom's": true, "share": 0.25, "neighbours": "2 Hf at 2.04 to 2.13 Å and 1 Zr at 2.17 Å", "Bader_charge_e": -1.32, "shift_from_the_mean_eV": -0.22}, {"share": 0.25, "neighbours": "2 Zr at 2.04 to 2.16 Å and 1 Hf at 2.13 Å", "Bader_charge_e": -1.32, "shift_from_the_mean_eV": -0.22}]}, {"line": "O 1s", "atom": "O5", "which": "of the O at and around the defect, the one with the largest negative initial-state shift, which is on or near a site of its own, 2.1 Å from the nearest part of the defect", "neighbours_in_r²SCAN": "1 Zr at 2.06 Å, 1 Hf at 2.09 Å and 1 Y at 2.15 Å", "Bader_charge_in_r²SCAN_e": -1.34, "against": "the line of O on the same kind of site in the perfect crystal", "shift_eV": {"r²SCAN": -0.24, "HSE06": -0.25, "PBEsol": -0.23}, "shift_from_the_mean_line_of_all_its_sites_eV": {"r²SCAN": -0.46, "HSE06": -0.49, "PBEsol": -0.46}, "agreement_between_methods": "The three methods agree on the sign. They span 0.02 eV, or 8% of their mean size.", "parts_in_r²SCAN_eV": {"initial_state": -0.28, "screening": 0.04}, "alignment_and_images_included_in_r²SCAN_eV": -0.03, "reference_sites_in_r²SCAN": [{"share": 0.25, "neighbours": "2 Hf at 2.12 to 2.24 Å and 2 Zr at 2.15 to 2.26 Å", "Bader_charge_e": -1.34, "shift_from_the_mean_eV": 0.21}, {"share": 0.25, "neighbours": "2 Hf at 2.13 to 2.25 Å and 2 Zr at 2.13 to 2.26 Å", "Bader_charge_e": -1.34, "shift_from_the_mean_eV": 0.23}, {"is_this_atom's": true, "share": 0.25, "neighbours": "2 Hf at 2.04 to 2.13 Å and 1 Zr at 2.17 Å", "Bader_charge_e": -1.32, "shift_from_the_mean_eV": -0.22}, {"share": 0.25, "neighbours": "2 Zr at 2.04 to 2.16 Å and 1 Hf at 2.13 Å", "Bader_charge_e": -1.32, "shift_from_the_mean_eV": -0.22}]}], "structure_in_r²SCAN": {"shape": "One Y lies on a 7-fold site of Hf, with 7 O at 2.15 to 2.34 Å and 1 H at 2.77 Å. One H lies between the sites, with 1 O at 0.98 Å. Those two atoms are 2.77 Å apart.", "largest_force_eV_per_Å": 0.03, "triplet_above_the_closed_shell_at_this_structure_and_k_point_eV": 4.62, "nearest_and_most_shifted_atoms": {"columns": "atom, x, y and z (Å from the defect's middle), Bader charge (e), and initial-state shift (eV; Hf 4f, O 1s, Y 3d and Zr 3d) from its own site in the perfect crystal, or for one of the defect's own atoms from its reference", "rows": ["Y1 -1.355 -0.227 0.184 +2.24 +0.24", "H2 1.355 0.227 -0.184 +0.63 –", "O3 0.635 0.793 -0.520 -1.36 +1.51", "O4 2.428 -1.137 -1.108 -1.35 +0.10", "O5 -2.167 1.583 -0.642 -1.34 -0.28", "O6 -2.729 -1.301 1.488 -1.35 -0.20", "O7 3.134 1.506 -0.526 -1.33 +0.02", "O8 -0.699 0.796 2.115 -1.32 -0.24", "O9 -0.124 -1.631 -1.175 -1.36 -0.23", "O10 -2.920 -1.296 -1.141 -1.35 -0.13", "O11 0.025 -1.622 1.458 -1.35 -0.20", "Zr12 1.051 -0.286 -2.519 +2.65 +0.01", "Hf13 1.438 2.638 0.182 +2.65 +0.11", "O14 2.625 -1.185 1.394 -1.35 -0.01", "O15 1.901 1.500 1.941 -1.33 -0.03", "Hf16 4.047 -0.210 0.144 +2.65 -0.01", "O17 2.625 -1.217 -3.684 -1.34 +0.18", "O18 2.639 3.879 1.417 -1.33 +0.18"]}, "references": {"Y_Hf(-1)": "One Y lies on a 7-fold site of Hf, with 7 O at 2.16 to 2.35 Å."}, "primitive_cell_Å": ["0.0000 5.0511 0.0000", "-0.0077 0.0000 5.0781", "5.2654 0.0000 -0.0080"], "supercell_matrix": [[-2, 1, -1], [1, -2, -1], [-1, -2, 1]], "nearest_image_Å": 12.5}, "run_times": ["r²SCAN relaxation in VASP, with core levels and a triplet's single point, 2 runs (144 to 145 atoms): 928 to 1,449 s each on 16 vCPUs (AMD EPYC).", "r²SCAN relaxation of the perfect cell in VASP, with core levels (144 atoms): 748 s on 16 vCPUs (AMD EPYC).", "r²SCAN single point in VASP, and its Bader charges in critic2, 3 runs (144 to 145 atoms): 177 to 243 s each on 16 vCPUs (AMD EPYC, Intel Xeon).", "r²SCAN single points without a core hole and with each, in VASP, from a semilocal warm-up, 3 runs (144 to 145 atoms): 1,071 to 1,414 s each on 16 vCPUs (AMD EPYC).", "HSE06 single point without a core hole, in VASP, from a semilocal warm-up, 3 runs (144 to 145 atoms): 1,166 to 1,587 s each on 16 vCPUs (AMD EPYC, Intel Xeon).", "HSE06 single point with a core hole, in VASP, from a semilocal warm-up, 8 runs (144 to 145 atoms): 953 to 1,925 s each on 16 vCPUs (AMD EPYC, Intel Xeon).", "PBEsol single points without a core hole and with each, in VASP, from a semilocal warm-up, 3 runs (144 to 145 atoms): 399 to 898 s each on 16 vCPUs (AMD EPYC, Intel Xeon).", "PBEsol single point without a core hole, in VASP, from a semilocal warm-up (144 atoms): 122 s on 16 vCPUs (AMD EPYC)."]}